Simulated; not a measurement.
{"material": "Cu₃Au(111) on Ca-ended CaZrO₃(010) (orthorhombic perovskite structure)", "family": "metal films on oxides and halides", "design": {"metal": "Cu3Au(111)", "substrate": "CaZrO3(010):Ca"}, "interface": "Cu₃Au(111) on Ca-ended CaZrO₃(010) (orthorhombic perovskite structure)", "metal_structure": "L1₂", "model": "A clean film on a clean face, at 0 K. It is strained to a common cell with at least six of its atoms to a layer, and never to a smaller one or a multiple of that, even where the two lattices match, so it usually meets the face at many different sites. The work of adhesion is the work to part them, or twice the metal's surface energy if that is less. The contact angle follows from it by the Young–Dupré equation.", "method": "r²SCAN+rVV10 with PAW at 450 eV, in the DFT code. The learned potential PET-MAD searched for the face's reconstruction and the film's placing, and DFT relaxed the lowest that it found, with the ceramic's lower half held and the film's outer layers rigid. There is no dipole correction. Each material's crystal and surface energy, and an insulator's band edges, were calculated once beforehand, and aren't among this design's timed runs.", "check_against_measurements": {"summary": "The work of adhesion was compared with published wetting, mostly read at second hand (Harding 1970, Ogino 1973, Li 1992, Gladkikh 2015, and others). Nearly all is of liquid drops, whose works were divided by 0.78, the median ratio of the liquids' measured tensions to the calculated surface energies. On 46 pairs, changes were 0.73 J/m² off, against 0.84 for predicting none, but changes of substrate alone were no better than predicting none, and Fe, Co and Ni on silica came out about 1 J/m² too low. So the least change is supported only for a change of metal. A single contact angle, fitted to all pairs, does better, at 0.60. Pairs that reacted in the laboratory were left out, though some are allowed here, such as Ti on MgO. The angle was not scored, and the height and the barrier are unchecked. Three pairs that were found later, on Y₂O₃ and BaTiO₃, were missed by 0.4 to 0.6 J/m², and leave those figures nearly as they are. Only 16 of the listed crystals were compared, so the rest are unchecked, as are films of Sb, Bi and compounds.", "properties": {"work of adhesion": {"bar": "missed, with an error in a change of 0.73 J/m² where at most 0.45 was allowed, and 73% of signs right where 80% were needed", "least_change_taken_as_resolved": "0.8 J/m²"}}, "failed": {"a work of adhesion's change between two substrates": "an error in a change of 0.68 J/m², against a bar of 0.45 and 0.60 for predicting no change"}}, "warnings": ["This face's ending names its highest atoms, or an ionic crystal's highest cation, which needn't make up its whole outer plane.", "The film is perfectly ordered, and none of its elements is let gather at a face. Its contact angle is only formal."], "work_of_adhesion_J_per_m2": 1.0, "work_to_part_J_per_m2": 1.0, "work_to_part_before_sides_relax_J_per_m2": 1.48, "work_to_part_by_PET_MAD_J_per_m2": 0.69, "given_back_as_sides_relax_J_per_m2": {"film": 0.38, "ceramic": 0.1}, "contact_angle_degrees": 113, "metal_surface_energy_J_per_m2": 1.63, "ceramic_surface_energy_mean_of_both_faces_J_per_m2": 1.48, "first_layer_above_highest_ceramic_atom_angstrom": 2.33, "first_layer_to_nearest_ceramic_atom": {"Au–Ca": {"least_angstrom": 2.94, "mean_angstrom": 3.06, "film_atoms": 4, "film_atoms_near_the_least": 4, "near_means_within_angstrom": 0.35}, "Au–O": {"least_angstrom": 2.99, "mean_angstrom": 3.16, "film_atoms": 4, "film_atoms_near_the_least": 4, "near_means_within_angstrom": 0.35}, "Au–Zr": {"least_angstrom": 4.68, "mean_angstrom": 4.8, "film_atoms": 4, "film_atoms_near_the_least": 4, "near_means_within_angstrom": 0.35}, "Cu–Ca": {"least_angstrom": 2.85, "mean_angstrom": 3.05, "film_atoms": 12, "film_atoms_near_the_least": 10, "near_means_within_angstrom": 0.35}, "Cu–O": {"least_angstrom": 2.0, "mean_angstrom": 2.78, "film_atoms": 12, "film_atoms_near_the_least": 6, "near_means_within_angstrom": 0.35}, "Cu–Zr": {"least_angstrom": 3.8, "mean_angstrom": 4.52, "film_atoms": 12, "film_atoms_near_the_least": 4, "near_means_within_angstrom": 0.35}}, "in_the_top_angstrom_of_a_cell_of_the_bare_face": "2 O and 2 Ca", "area_angstrom2": 96.1, "film_principal_strains": [0.0589, -0.0515], "angle_as_laid_between_film_shortest_in_plane_bond_and_face_shortest_repeat_degrees": 0.0, "k_mesh": [5, 2, 1], "electron_barrier_with_HSE06_edges_eV": 2.22, "ceramic_HSE06_gap_on_its_mesh_eV": 5.66, "barrier_range_over_the_middle_atoms_eV": 0.21, "barrier_definition": "The bulk's HSE06 conduction edge, lined up on the electrostatic potential at the slab's middle atoms, less the slab's r²SCAN+rVV10 Fermi level. The range is the span of those atoms' line-ups. That span is between single sites of a thin, relaxed slab, and isn't the mean's error. In 173 test designs the innermost atoms alone moved the mean by at most about 0.25 eV.", "bulk_HSE06_and_r2SCAN_edges_seconds_on_16_CPUs": 69, "crystals": ["CaZrO₃ is indexed in Pnma, with a = 5.755 Å, b = 7.991 Å, c = 5.565 Å, as DFT relaxed it. It started from the Crystallography Open Database's entry 1532747, which PET-MAD relaxed first.", "Cu₃Au is indexed in Pm-3m, with a = 3.716 Å, as DFT relaxed it. It started from the Crystallography Open Database's entry 9013496, which PET-MAD relaxed first."], "structure_relaxed_by_PET_MAD": {"cell_angstrom": [[5.565, 0.0, 0.0], [0.0, 17.266, 0.0], [0.0, 0.0, 34.294]], "elements": ["Ca", "Ca", "Ca", "Ca", "Ca", "Ca", "O", "O", "O", "O", "O", "O", "O", "O", "O", "O", "O", "O", "Zr", "Zr", "Zr", "Zr", "Zr", "Zr", "O", "O", "O", "O", "O", "O", "Ca", "Ca", "Ca", "Ca", "Ca", "Ca", "O", "O", "O", "O", "O", "O", "O", "O", "O", "O", "O", "O", "Zr", "Zr", "Zr", "Zr", "Zr", "Zr", "O", "O", "O", "O", "O", "O", "Ca", "Ca", "Ca", "Ca", "Ca", "Ca", "O", "O", "O", "O", "O", "O", "O", "O", "O", "O", "O", "O", "Zr", "Zr", "Zr", "Zr", "Zr", "Zr", "O", "O", "O", "O", "O", "O", "Ca", "Ca", "Ca", "Ca", "Ca", "Ca", "O", "O", "O", "O", "O", "O", "O", "O", "O", "O", "O", "O", "Zr", "Zr", "Zr", "Zr", "Zr", "Zr", "O", "O", "O", "O", "O", "O", "Cu", "Cu", "Cu", "Cu", "Cu", "Cu", "Cu", "Cu", "Cu", "Cu", "Cu", "Cu", "Au", "Au", "Au", "Au", "Cu", "Cu", "Cu", "Cu", "Cu", "Cu", "Cu", "Cu", "Cu", "Cu", "Cu", "Cu", "Au", "Au", "Au", "Au", "Cu", "Cu", "Cu", "Cu", "Cu", "Cu", "Cu", "Cu", "Cu", "Cu", "Cu", "Cu", "Au", "Au", "Au", "Au", "Cu", "Cu", "Cu", "Cu", "Cu", "Cu", "Cu", "Cu", "Cu", "Cu", "Cu", "Cu", "Au", "Au", "Au", "Au"], "positions_angstrom": [[2.844, 16.907, 19.788], [2.742, 5.46, 19.634], [2.88, 11.167, 19.782], [5.603, 14.098, 19.63], [5.465, 2.522, 19.777], [5.502, 8.28, 19.789], [3.438, 14.656, 19.878], [3.258, 3.203, 19.898], [3.274, 8.787, 19.882], [5.091, 11.839, 19.894], [5.075, 0.142, 19.881], [4.907, 6.028, 19.883], [1.769, 12.633, 18.321], [1.72, 1.127, 18.362], [1.616, 6.918, 18.288], [1.17, 15.552, 18.285], [1.014, 4.001, 18.327], [1.062, 9.759, 18.359], [2.85, 14.37, 17.92], [2.744, 2.863, 17.936], [2.75, 8.621, 17.899], [0.034, 17.251, 17.896], [-0.066, 5.739, 17.923], [0.038, 11.496, 17.932], [3.903, 16.14, 17.43], [3.777, 4.655, 17.454], [3.842, 10.41, 17.541], [4.571, 13.286, 17.449], [4.506, 1.776, 17.544], [4.448, 7.509, 17.437], [2.852, 11.797, 15.9], [2.859, 0.284, 15.877], [2.799, 6.05, 15.854], [5.548, 14.683, 15.851], [5.496, 3.164, 15.902], [5.49, 8.916, 15.878], [2.232, 14.127, 15.88], [2.187, 2.616, 15.888], [2.176, 8.402, 15.869], [0.609, 17.035, 15.867], [0.549, 5.495, 15.883], [0.596, 11.248, 15.885], [4.493, 13.238, 14.325], [4.463, 1.718, 14.358], [4.468, 7.482, 14.328], [3.88, 16.115, 14.327], [3.854, 4.605, 14.326], [3.883, 10.351, 14.355], [0.001, -0.002, 13.875], [-0.014, 5.746, 13.885], [0.007, 11.504, 13.885], [2.797, 14.378, 13.883], [2.776, 2.871, 13.885], [2.782, 8.63, 13.875], [1.095, 15.523, 13.442], [1.084, 4.013, 13.433], [1.097, 9.776, 13.413], [1.699, 12.646, 13.432], [1.685, 1.145, 13.412], [1.69, 6.888, 13.444], [2.706, 16.966, 11.866], [2.706, 5.455, 11.866], [2.706, 11.21, 11.866], [0.076, 14.088, 11.866], [0.076, 2.578, 11.866], [0.076, 8.333, 11.866], [3.387, 14.631, 11.866], [3.387, 3.12, 11.866], [3.387, 8.875, 11.866], [4.96, 11.753, 11.866], [4.96, 0.242, 11.866], [4.96, 5.998, 11.866], [1.654, 12.692, 10.366], [1.654, 1.182, 10.366], [1.654, 6.937, 10.366], [1.128, 15.57, 10.365], [1.128, 4.059, 10.365], [1.128, 9.814, 10.365], [2.785, 14.374, 9.888], [2.785, 2.863, 9.888], [2.785, 8.618, 9.888], [5.562, 17.251, 9.888], [5.562, 5.741, 9.888], [5.562, 11.496, 9.888], [3.899, 16.094, 9.385], [3.899, 4.584, 9.385], [3.899, 10.339, 9.385], [4.448, 13.217, 9.384], [4.448, 1.706, 9.384], [4.448, 7.461, 9.384], [2.939, 11.764, 7.749], [2.939, 0.254, 7.749], [2.939, 6.009, 7.749], [5.408, 14.642, 7.749], [5.408, 3.131, 7.749], [5.408, 8.887, 7.749], [2.148, 14.167, 7.872], [2.148, 2.656, 7.872], [2.148, 8.412, 7.872], [0.634, 17.045, 7.872], [0.634, 5.534, 7.872], [0.634, 11.289, 7.872], [4.364, 13.085, 6.319], [4.364, 1.574, 6.319], [4.364, 7.33, 6.319], [3.983, 15.962, 6.319], [3.983, 4.452, 6.319], [3.983, 10.207, 6.319], [0.129, 0.012, 5.963], [0.129, 5.768, 5.963], [0.129, 11.523, 5.963], [2.654, 14.4, 5.963], [2.654, 2.89, 5.963], [2.654, 8.645, 5.963], [1.073, 15.51, 5.5], [1.073, 3.999, 5.5], [1.073, 9.754, 5.5], [1.71, 12.632, 5.5], [1.71, 1.121, 5.5], [1.71, 6.876, 5.5], [8.022, 16.682, 22.623], [5.433, 29.52, 21.958], [8.285, 25.374, 21.721], [5.525, 20.984, 22.518], [6.93, 18.821, 22.45], [3.901, 31.85, 22.025], [6.989, 27.464, 22.446], [4.47, 23.221, 22.017], [5.637, 16.731, 21.725], [8.408, 29.615, 22.53], [5.908, 25.321, 22.623], [8.475, 20.879, 21.964], [4.139, 18.699, 22.468], [6.798, 31.723, 22.324], [4.221, 27.334, 22.469], [7.141, 23.098, 22.335], [5.634, 18.151, 24.519], [8.334, 31.155, 24.49], [5.568, 26.792, 24.602], [8.567, 22.403, 24.323], [4.229, 20.268, 24.555], [6.865, 15.892, 24.605], [4.119, 28.889, 24.568], [7.044, 24.524, 24.613], [8.348, 18.159, 24.599], [5.326, 31.022, 24.279], [8.276, 26.778, 24.511], [5.575, 22.52, 24.48], [7.045, 20.386, 24.499], [4.211, 16.021, 24.376], [6.87, 29.02, 24.5], [4.141, 24.656, 24.364], [8.351, 19.718, 26.648], [5.568, 32.667, 26.648], [8.351, 28.351, 26.648], [5.568, 24.034, 26.648], [4.177, 17.559, 26.648], [6.96, 30.509, 26.648], [4.177, 26.192, 26.648], [6.96, 21.876, 26.648], [5.568, 19.718, 26.648], [8.351, 32.667, 26.648], [5.568, 28.351, 26.648], [8.351, 24.034, 26.648], [6.96, 17.559, 26.648], [4.177, 30.509, 26.648], [6.96, 26.192, 26.648], [4.177, 21.876, 26.648], [8.351, 16.84, 28.794], [5.568, 29.79, 28.794], [8.351, 25.473, 28.794], [5.568, 21.156, 28.794], [6.96, 18.998, 28.794], [4.177, 31.948, 28.794], [6.96, 27.631, 28.794], [4.177, 23.315, 28.794], [5.568, 16.84, 28.794], [8.351, 29.79, 28.794], [5.568, 25.473, 28.794], [8.351, 21.156, 28.794], [4.177, 18.998, 28.794], [6.96, 31.948, 28.794], [4.177, 27.631, 28.794], [6.96, 23.315, 28.794]]}, "structure_relaxed_by_DFT": {"cell_angstrom": [[5.565, 0.0, 0.0], [0.0, 17.266, 0.0], [0.0, 0.0, 34.294]], "elements": ["Ca", "Ca", "Ca", "Ca", "Ca", "Ca", "O", "O", "O", "O", "O", "O", "O", "O", "O", "O", "O", "O", "Zr", "Zr", "Zr", "Zr", "Zr", "Zr", "O", "O", "O", "O", "O", "O", "Ca", "Ca", "Ca", "Ca", "Ca", "Ca", "O", "O", "O", "O", "O", "O", "O", "O", "O", "O", "O", "O", "Zr", "Zr", "Zr", "Zr", "Zr", "Zr", "O", "O", "O", "O", "O", "O", "Ca", "Ca", "Ca", "Ca", "Ca", "Ca", "O", "O", "O", "O", "O", "O", "O", "O", "O", "O", "O", "O", "Zr", "Zr", "Zr", "Zr", "Zr", "Zr", "O", "O", "O", "O", "O", "O", "Ca", "Ca", "Ca", "Ca", "Ca", "Ca", "O", "O", "O", "O", "O", "O", "O", "O", "O", "O", "O", "O", "Zr", "Zr", "Zr", "Zr", "Zr", "Zr", "O", "O", "O", "O", "O", "O", "Cu", "Cu", "Cu", "Cu", "Cu", "Cu", "Cu", "Cu", "Cu", "Cu", "Cu", "Cu", "Au", "Au", "Au", "Au", "Cu", "Cu", "Cu", "Cu", "Cu", "Cu", "Cu", "Cu", "Cu", "Cu", "Cu", "Cu", "Au", "Au", "Au", "Au", "Cu", "Cu", "Cu", "Cu", "Cu", "Cu", "Cu", "Cu", "Cu", "Cu", "Cu", "Cu", "Au", "Au", "Au", "Au", "Cu", "Cu", "Cu", "Cu", "Cu", "Cu", "Cu", "Cu", "Cu", "Cu", "Cu", "Cu", "Au", "Au", "Au", "Au"], "positions_angstrom": [[2.846, 16.914, 19.733], [2.716, 5.456, 19.596], [2.881, 11.165, 19.743], [5.628, 14.09, 19.597], [5.466, 2.528, 19.742], [5.5, 8.282, 19.732], [3.477, 14.671, 19.854], [3.274, 3.222, 19.874], [3.286, 8.792, 19.856], [5.073, 11.856, 19.874], [5.059, 0.156, 19.856], [4.866, 6.039, 19.857], [1.773, 12.646, 18.322], [1.715, 1.142, 18.359], [1.598, 6.933, 18.283], [1.18, 15.564, 18.28], [1.01, 4.015, 18.325], [1.065, 9.775, 18.357], [2.862, 14.376, 17.903], [2.743, 2.87, 17.915], [2.743, 8.625, 17.871], [0.038, 17.257, 17.871], [-0.081, 5.743, 17.905], [0.039, 11.504, 17.914], [3.899, 16.16, 17.416], [3.764, 4.671, 17.43], [3.842, 10.422, 17.525], [4.582, 13.304, 17.428], [4.505, 1.79, 17.526], [4.446, 7.526, 17.418], [2.86, 11.812, 15.877], [2.867, 0.297, 15.852], [2.796, 6.062, 15.826], [5.55, 14.694, 15.825], [5.487, 3.179, 15.877], [5.479, 8.93, 15.854], [2.236, 14.14, 15.877], [2.18, 2.628, 15.881], [2.166, 8.415, 15.859], [0.615, 17.048, 15.859], [0.545, 5.507, 15.879], [0.601, 11.261, 15.881], [4.493, 13.243, 14.32], [4.46, 1.722, 14.354], [4.463, 7.487, 14.324], [3.883, 16.12, 14.324], [3.854, 4.61, 14.321], [3.886, 10.355, 14.354], [0.002, 0.004, 13.865], [-0.016, 5.751, 13.876], [0.009, 11.509, 13.876], [2.798, 14.383, 13.876], [2.774, 2.877, 13.876], [2.78, 8.638, 13.865], [1.09, 15.52, 13.444], [1.077, 4.011, 13.434], [1.093, 9.776, 13.408], [1.705, 12.644, 13.433], [1.69, 1.143, 13.408], [1.692, 6.886, 13.445], [2.706, 16.966, 11.866], [2.706, 5.455, 11.866], [2.706, 11.21, 11.866], [0.076, 14.088, 11.866], [0.076, 2.578, 11.866], [0.076, 8.333, 11.866], [3.387, 14.631, 11.866], [3.387, 3.12, 11.866], [3.387, 8.875, 11.866], [4.96, 11.753, 11.866], [4.96, 0.242, 11.866], [4.96, 5.998, 11.866], [1.654, 12.692, 10.366], [1.654, 1.182, 10.366], [1.654, 6.937, 10.366], [1.128, 15.57, 10.365], [1.128, 4.059, 10.365], [1.128, 9.814, 10.365], [2.785, 14.374, 9.888], [2.785, 2.863, 9.888], [2.785, 8.618, 9.888], [5.562, 17.251, 9.888], [5.562, 5.741, 9.888], [5.562, 11.496, 9.888], [3.899, 16.094, 9.385], [3.899, 4.584, 9.385], [3.899, 10.339, 9.385], [4.448, 13.217, 9.384], [4.448, 1.706, 9.384], [4.448, 7.461, 9.384], [2.939, 11.764, 7.749], [2.939, 0.254, 7.749], [2.939, 6.009, 7.749], [5.408, 14.642, 7.749], [5.408, 3.131, 7.749], [5.408, 8.887, 7.749], [2.148, 14.167, 7.872], [2.148, 2.656, 7.872], [2.148, 8.412, 7.872], [0.634, 17.045, 7.872], [0.634, 5.534, 7.872], [0.634, 11.289, 7.872], [4.364, 13.085, 6.319], [4.364, 1.574, 6.319], [4.364, 7.33, 6.319], [3.983, 15.962, 6.319], [3.983, 4.452, 6.319], [3.983, 10.207, 6.319], [0.129, 0.012, 5.963], [0.129, 5.768, 5.963], [0.129, 11.523, 5.963], [2.654, 14.4, 5.963], [2.654, 2.89, 5.963], [2.654, 8.645, 5.963], [1.073, 15.51, 5.5], [1.073, 3.999, 5.5], [1.073, 9.754, 5.5], [1.71, 12.632, 5.5], [1.71, 1.121, 5.5], [1.71, 6.876, 5.5], [7.993, 16.691, 22.544], [5.42, 29.504, 21.921], [8.258, 25.368, 21.636], [5.512, 20.979, 22.462], [6.922, 18.834, 22.386], [3.886, 31.852, 21.967], [6.992, 27.465, 22.387], [4.468, 23.22, 21.955], [5.655, 16.734, 21.639], [8.401, 29.61, 22.462], [5.92, 25.323, 22.543], [8.497, 20.871, 21.919], [4.144, 18.678, 22.408], [6.772, 31.719, 22.279], [4.206, 27.31, 22.407], [7.144, 23.087, 22.283], [5.639, 18.183, 24.458], [8.349, 31.18, 24.401], [5.585, 26.812, 24.508], [8.57, 22.438, 24.282], [4.216, 20.286, 24.466], [6.859, 15.916, 24.518], [4.137, 28.921, 24.464], [7.057, 24.551, 24.517], [8.33, 18.18, 24.508], [5.353, 31.075, 24.29], [8.279, 26.817, 24.46], [5.568, 22.548, 24.402], [7.051, 20.415, 24.416], [4.203, 16.061, 24.285], [6.866, 29.047, 24.417], [4.147, 24.692, 24.284], [8.349, 19.705, 26.548], [5.567, 32.655, 26.548], [8.349, 28.338, 26.548], [5.567, 24.022, 26.548], [4.176, 17.547, 26.548], [6.958, 30.496, 26.548], [4.176, 26.18, 26.548], [6.958, 21.864, 26.548], [5.567, 19.705, 26.548], [8.35, 32.655, 26.548], [5.567, 28.338, 26.548], [8.35, 24.022, 26.548], [6.958, 17.547, 26.548], [4.176, 30.496, 26.548], [6.958, 26.18, 26.548], [4.176, 21.864, 26.548], [8.349, 16.828, 28.694], [5.567, 29.777, 28.694], [8.349, 25.461, 28.694], [5.567, 21.144, 28.694], [6.958, 18.986, 28.694], [4.176, 31.935, 28.694], [6.958, 27.619, 28.694], [4.176, 23.302, 28.694], [5.567, 16.828, 28.694], [8.349, 29.777, 28.694], [5.567, 25.461, 28.694], [8.349, 21.144, 28.694], [4.176, 18.986, 28.694], [6.958, 31.935, 28.694], [4.176, 27.619, 28.694], [6.958, 23.302, 28.694]]}, "run_times": ["search of a film's placings with PET-MAD (184 atoms): 163 s on 16 vCPUs (AMD EPYC).", "r²SCAN+rVV10 relaxation of a slab, 5 runs (64 to 184 atoms): 86 to 1,270 s each on 16 vCPUs (AMD EPYC, Intel Xeon).", "r²SCAN+rVV10 levels of a slab (184 atoms): 453 s on 16 vCPUs (Intel Xeon)."]}